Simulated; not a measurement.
{"formula": "CaCuO(AsO4)", "space_group": "P2_12_12_1", "property": "Bader charges", "method": {"name": "r²SCAN, with Bader's analysis of the density", "program": "our DFT code", "known_error": "In our tests on over 100 crystals, our DFT code's and VASP's mean charges of an element differed by 0.01 e in the median, and by about 0.3 e at most, in perchlorates, where our DFT code's match a calculation with all the electrons."}, "notes": ["Sites are numbered by element in the order of the structure's list, and are given only where an element's atoms differ by 0.05 e or more.", "A Bader charge is not an oxidation state: in a salt it's usually smaller, and in an alloy it also counts how the atoms share the space.", "Our own script averages the atoms' charges, and gives any maximum of the density on a bond between two like atoms of a non-metal or metalloid to those atoms.", "The remaining notes are on the crystal's structure and ground state.", "In our tests on oxides and fluorides of Cu or Ag that is beyond divalent, the gap in r²SCAN was typically 45 to 65% narrower than HSE06's, which may itself be too wide."], "structure": {"cell": {"a": 5.605, "b": 7.595, "c": 9.42}, "sites": [["Ca", "4a", 0.0187, 0.2069, 0.1702], ["Cu", "4a", 0.2481, 0.7498, 1], ["As", "4a", 0.0182, 0.5564, 0.695], ["O", "4a", 0.0019, 0.1394, 0.4171], ["O", "4a", 0.0022, 0.3538, 0.6027], ["O", "4a", 0.0803, 0.7128, 0.5753], ["O", "4a", 0.2456, 0.4606, 0.3022], ["O", "4a", 0.2476, 0.9308, 0.2314]], "relaxed_in": "r²SCAN", "starting_structure": "a calculated one from the Alexandria database"}, "values": {"mean_charges_e": {"Ca": 1.67, "Cu": 1.36, "As": 2.8, "O": -1.17}, "charges_of_unlike_sites_e": {"O1": -0.94, "O2": -1.12, "O3": -1.29, "O4": -1.24, "O5": -1.24}, "mean_basin_volumes_Å3": {"Ca": 12.4, "Cu": 8.8, "As": 7.6, "O": 14.3}}, "ground_state": {"method": "r²SCAN", "program": "our DFT code", "energy_above_hull_meV_per_atom": 71, "magnetic_order": "none"}, "run_times": {"this_property": ["Our DFT code, r²SCAN single point with Bader charges (32 atoms, 90 k-points): 27 s on 16 vCPUs (AMD EPYC)."]}}